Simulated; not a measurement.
{"formula": "LaNiSiH", "space_group": "P4/nmm", "property": "Bader charges", "method": {"name": "r²SCAN, with Bader's analysis of the density", "program": "our DFT code", "known_error": "In our tests on over 100 crystals, our DFT code's and VASP's mean charges of an element differed by 0.01 e in the median, and by about 0.3 e at most, in perchlorates, where our DFT code's match a calculation with all the electrons."}, "notes": ["A Bader charge is not an oxidation state: in a salt it's usually smaller, and in an alloy it also counts how the atoms share the space.", "Our own script averages the atoms' charges, and gives any maximum of the density on a bond between two like atoms of a non-metal or metalloid to those atoms.", "Electrons between the atoms, as in an electride, count as an atom's unless the density has a maximum there."], "values": {"mean_charges_e": {"La": 1.64, "Ni": -0.6, "Si": -0.35, "H": -0.7}, "mean_basin_volumes_Å3": {"La": 21.4, "Ni": 14.3, "Si": 19.5, "H": 9.2}}, "structure": {"origin_choice": 2, "cell": {"a": 4.021, "c": 7.969}, "sites": [["La", "2c", 0.25, 0.25, 0.3224], ["Ni", "2a", 0.75, 0.25, 0], ["Si", "2c", 0.25, 0.25, 0.8624], ["H", "2b", 0.75, 0.25, 0.5]], "relaxed_in": "r²SCAN", "starting_structure": "a calculated one, made by putting other elements into a structure from the Materials Project or the Crystallography Open Database and relaxing it with the learned potential PET-OMat"}, "ground_state": {"method": "r²SCAN", "program": "our DFT code", "energy_above_hull_meV_per_atom": 0, "magnetic_order": "none"}, "run_times": {"this_property": ["Our DFT code, r²SCAN single point with Bader charges (8 atoms, 648 k-points): 30 s on 4 vCPUs (Intel Xeon)."]}}